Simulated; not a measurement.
{"formula": "FeBO3", "space_group": "R-3c", "property": "Bader charges", "method": {"name": "r²SCAN+U (U = 2.5 eV on Fe), with Bader's analysis of the density", "program": "our DFT code", "known_error": "In our tests on over 100 crystals, our DFT code's and VASP's mean charges of an element differed by 0.01 e in the median, and by about 0.3 e at most, in perchlorates, where our DFT code's match a calculation with all the electrons."}, "notes": ["A Bader charge is not an oxidation state: in a salt it's usually smaller, and in an alloy it also counts how the atoms share the space.", "Our own script averages the atoms' charges, and gives any maximum of the density on a bond between two like atoms of a non-metal or metalloid to those atoms.", "The remaining notes are on the crystal's structure and ground state.", "In our tests on oxides, the gap in r²SCAN with a U missed measured ones by 0.5 eV on average, and was about as often too wide as too narrow.", "r²SCAN+U can choose the wrong magnetic order, or give one to a crystal that really has none."], "structure": {"cell": {"a": 4.633, "c": 14.535}, "sites": [["Fe", "6b", 0, 0, 0], ["B", "6a", 0, 0, 0.25], ["O", "18e", 0.2972, 0, 0.25]], "relaxed_in": "r²SCAN+U (U = 2.5 eV on Fe)", "starting_structure": "a measured one from the Crystallography Open Database"}, "values": {"mean_charges_e": {"Fe": 2.01, "B": 2.42, "O": -1.48}, "mean_basin_volumes_Å3": {"Fe": 7.5, "B": 1.4, "O": 12.0}}, "ground_state": {"method": "r²SCAN+U", "program": "our DFT code", "energy_above_hull_meV_per_atom": 0, "magnetic_order": "antiferromagnetic"}, "run_times": {"this_property": ["Our DFT code, r²SCAN+U single point with Bader charges (10 atoms, 448 k-points, spin-polarised): 50 s on 4 vCPUs (Intel Xeon)."]}}